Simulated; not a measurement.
{"material": "amorphous SiO₂/largely crystalline HfO₂ with an oxide layer of 75% Zr and 25% Y", "family": "dipole layers between amorphous silica and largely crystalline hafnia", "design": {"dopant": "Y", "codopant": "Zr", "share": 75}, "added_cations_1e14_per_cm2": {"Y": 1.81, "Zr": 5.44}, "method": "Learned potentials made this structure. NEP89 quenched the two films, and PET-MAD relaxed them, and then, with every mass set to 25 u, melted the middle of the stack at 5000 K, held it at 3200 K for 4.5 ps, cooled it to 1400 K in 9 ps and then to 100 K, and relaxed it. r²SCAN at 500 eV (PAW, Γ point, dipole correction) then relaxed it for up to 12 steps, towards 0.12 eV/Å. Atoms tagged 0 stayed where the potentials put them, and those tagged 2 moved as one body. The undoped stacks' and crystalline oxides' values were calculated beforehand in the DFT code, with the same PAW files. A threshold shift is the vacuum step of a blank, which is the same stack with a layer of HfO₂, less this stack's.", "check_against_measurements": "This method missed its check: for six elements, differences between mean shifts were 0.32 V off, where 0.25 was allowed and predicting no change gives 0.44. That supports a large change's direction, and not its size. The other quantities are unchecked. Measured with Y alone, in other stacks: −0.14 V for 0.1 nm of its oxide, and −0.22 V for 0.7 nm (Zheng et al., IEEE Transactions on Electron Devices, 2022). No measured shift was compared for Zr.", "limits": "There is no silicon channel, gate metal or fixed charge, and the layer was put at the interface by hand. The potentials have no explicit long-range electrostatics. PET-MAD's energies favour large dipoles more than r²SCAN's do, so it probably exaggerates differences between layers. The slab's free faces can set its gap. The melt's height is fixed by an assumed volume for each oxide, which the added thickness mostly repeats.", "note": "This is one small glass. Its step scatters from glass to glass by 0.6 to 1.2 V, depending on the layer, so only the mean of many is a prediction. A state's shares are as the DFT code divides it among the atoms, and another division would give other shares.", "zero_of_the_shifts": "The blank only adds HfO₂ to HfO₂, which should shift nothing, yet its vacuum step lies 0.26 ± 0.05 V from that of the stack with no layer, for an unknown cause. So the zero of these shifts is unsure by about that much, and those from the blank were mostly more negative than the measured ones. This layer's mean shift is negative from the blank and positive from the stack with no layer, so the calculation doesn't show which way it moves a threshold.", "threshold_shift_of_all_cells_V": {"mean": -0.12, "standard_error": 0.061, "cells": 127, "mean_from_the_stack_with_no_layer": 0.141}, "r2SCAN": {"vacuum_step_hafnia_less_silica_eV": -2.473, "slab_gap_eV": 3.793, "highest_filled_state_shares": {"O": 0.95, "Si": 0.03, "Hf": 0.0, "Zr": 0.0, "Y": 0.02}, "lowest_empty_state_shares": {"O": 0.38, "Si": 0.0, "Hf": 0.61, "Zr": 0.01, "Y": 0.0}, "threshold_shift_V": 0.98, "largest_force_left_eV_per_angstrom": 0.117, "dopants": {"Y": {"effective_coordination_number": 5.1, "oxygen_bond_angstrom": 2.269, "share_of_its_oxygens_on_Si": 0.58, "share_of_its_oxygens_on_Hf": 0.17}, "Zr": {"effective_coordination_number": 4.9, "oxygen_bond_angstrom": 2.07, "share_of_its_oxygens_on_Si": 0.25, "share_of_its_oxygens_on_Hf": 0.54}}, "Si_O_Si_bridges": 44, "oxygens_on_one_Si": 8, "O_O_bonds": 0}, "HSE06_on_that_structure": {"vacuum_step_hafnia_less_silica_eV": -2.651, "slab_gap_eV": 4.847}, "structure_from_the_learned_potentials": {"cell_angstrom": [10.5, 10.5, 29.0], "elements": "O Si Si O O Si Si O O Si O O Si O O O O O Si O O O O O O O O O Si O O Si O O O Si Si O O O Si O O O Si O O Si O O Si Si Si O Si O O O O Si O O Si Si Si O Si Si O O O O Hf Hf O Hf Hf O O O Hf Hf O O O O O O O O O O Hf O O O Hf Hf Hf O O O O O O Hf O Hf O O O O O O O O O Hf Hf Hf O O O Hf O O O Hf O O Hf Hf Hf O O Hf O O Hf O O Hf O Hf O O Zr O O O O O O Zr Zr O O Zr O O Y O Zr Zr O Y O", "tags": "10001011111010010011000010101010111011110000100001011100011010100010011012111211221212221212222112122111222112121122222121111112121121222211112211111111111111111111111", "positions_angstrom": [[10.226, 0.12, 9.782], [2.773, 7.508, 5.97], [5.548, 6.995, 6.774], [3.584, 1.217, 7.715], [2.917, 1.416, 10.348], [3.217, 6.475, 8.48], [10.321, 5.105, 10.506], [3.215, 0.87, 13.118], [4.753, 10.188, 9.651], [6.106, 10.068, 10.555], [8.168, 2.404, 9.279], [2.497, 7.604, 7.57], [2.441, 0.711, 11.737], [8.548, 8.969, 5.812], [0.393, 4.509, 6.549], [10.432, 9.16, 11.929], [6.854, 7.806, 7.286], [10.115, 5.268, 8.912], [4.096, 1.126, 9.268], [6.019, 8.653, 11.39], [9.142, 8.653, 8.383], [6.147, 5.694, 6.013], [2.276, 0.732, 5.583], [8.913, 0.657, 7.349], [1.371, 4.657, 10.75], [10.33, 0.14, 5.205], [9.744, 3.216, 15.511], [8.212, 4.478, 7.256], [10.154, 0.21, 11.402], [4.796, 1.503, 5.433], [9.412, 3.84, 10.936], [2.027, 4.667, 6.502], [3.014, 6.592, 10.079], [8.752, 0.623, 11.98], [5.29, 2.17, 9.634], [0.05, 9.358, 8.803], [5.402, 3.771, 9.448], [2.485, 9.589, 11.419], [6.159, 0.567, 11.848], [0.864, 1.128, 11.931], [6.69, 4.342, 6.713], [7.545, 0.778, 5.089], [4.416, 7.71, 5.818], [2.776, 3.269, 6.093], [7.404, 1.336, 12.524], [5.593, 3.934, 7.856], [2.401, 5.958, 5.535], [9.656, 5.201, 7.364], [9.346, 6.672, 6.753], [7.336, 2.821, 11.936], [8.824, 0.057, 5.817], [2.906, 5.139, 10.873], [1.33, 8.497, 11.232], [0.931, 8.312, 9.679], [1.202, 10.078, 5.91], [2.55, 5.073, 7.991], [4.798, 6.534, 8.134], [9.729, 6.332, 11.326], [4.033, 4.297, 10.073], [6.364, 1.635, 5.846], [6.748, 4.411, 10.1], [6.475, 1.238, 7.428], [7.934, 3.393, 10.56], [3.366, 1.736, 6.2], [7.773, 1.135, 8.412], [0.888, 9.844, 7.501], [5.72, 8.291, 12.972], [8.456, 7.984, 7.078], [6.737, 3.186, 5.601], [7.024, 7.506, 13.553], [7.32, 10.453, 9.517], [1.851, 8.677, 5.317], [4.781, 3.435, 19.76], [4.67, 2.2, 23.485], [7.186, 10.297, 16.406], [8.181, 3.441, 19.625], [1.018, 8.54, 19.896], [2.918, 1.051, 23.909], [4.066, 1.938, 18.506], [9.916, 0.36, 16.436], [2.916, 10.117, 22.382], [6.422, 10.116, 22.38], [1.458, 1.622, 18.684], [4.669, 3.453, 21.903], [6.45, 7.068, 16.619], [6.421, 8.743, 23.85], [9.92, 8.742, 23.861], [8.18, 8.705, 21.899], [4.868, 9.954, 18.254], [2.917, 6.304, 23.91], [6.417, 9.851, 20.317], [4.669, 0.728, 22.094], [9.917, 4.862, 22.386], [8.169, 5.98, 22.09], [6.42, 1.051, 23.908], [2.93, 9.548, 20.053], [8.274, 8.638, 19.749], [4.669, 7.45, 23.482], [2.794, 6.956, 17.327], [1.161, 8.704, 21.899], [8.172, 3.455, 21.902], [6.488, 2.208, 19.638], [1.366, 8.632, 14.679], [6.359, 4.705, 20.194], [1.168, 0.731, 22.093], [2.916, 4.864, 22.389], [4.668, 5.978, 22.096], [1.052, 3.381, 19.698], [9.951, 4.705, 20.225], [6.421, 3.492, 23.856], [2.902, 4.182, 20.18], [8.171, 0.731, 22.09], [8.175, 10.315, 18.685], [10.014, 9.952, 20.274], [1.168, 3.453, 21.906], [2.915, 8.743, 23.85], [6.419, 6.302, 23.909], [8.171, 2.198, 23.484], [6.419, 4.864, 22.385], [6.247, 5.968, 18.219], [4.67, 8.703, 21.899], [9.849, 7.352, 20.227], [8.168, 5.099, 18.307], [6.468, 0.757, 18.123], [1.582, 6.852, 19.046], [9.82, 2.221, 19.979], [9.17, 7.916, 17.908], [8.171, 7.45, 23.481], [9.092, 8.318, 15.057], [9.915, 3.49, 23.86], [9.976, 0.76, 18.555], [2.868, 0.147, 18.034], [1.166, 7.451, 23.483], [6.652, 7.429, 19.573], [9.916, 6.299, 23.911], [9.919, 10.112, 22.384], [9.919, 1.047, 23.911], [1.167, 5.979, 22.095], [4.903, 8.63, 19.782], [3.275, 6.159, 15.621], [4.913, 4.376, 17.914], [10.044, 6.136, 18.552], [2.919, 3.493, 23.861], [1.168, 2.197, 23.488], [0.92, 9.669, 18.161], [2.858, 8.838, 16.877], [2.676, 6.433, 13.715], [1.515, 7.268, 12.223], [3.354, 0.878, 16.225], [5.627, 9.434, 14.212], [3.326, 5.114, 12.426], [0.625, 4.363, 17.969], [4.365, 6.995, 18.634], [7.104, 8.535, 15.46], [0.132, 8.754, 16.244], [6.119, 2.137, 16.55], [0.737, 5.654, 14.194], [0.768, 4.441, 15.833], [2.526, 3.556, 15.853], [8.439, 2.18, 17.881], [3.385, 9.818, 14.565], [0.658, 6.636, 16.728], [8.439, 1.707, 15.834], [4.194, 2.738, 16.623], [4.176, 7.766, 13.208], [9.902, 7.231, 13.198], [7.536, 1.389, 14.106]]}, "structure_after_r2SCAN": {"cell_angstrom": [10.5, 10.5, 29.0], "elements": "O Si Si O O Si Si O O Si O O Si O O O O O Si O O O O O O O O O Si O O Si O O O Si Si O O O Si O O O Si O O Si O O Si Si Si O Si O O O O Si O O Si Si Si O Si Si O O O O Hf Hf O Hf Hf O O O Hf Hf O O O O O O O O O O Hf O O O Hf Hf Hf O O O O O O Hf O Hf O O O O O O O O O Hf Hf Hf O O O Hf O O O Hf O O Hf Hf Hf O O Hf O O Hf O O Hf O Hf O O Zr O O O O O O Zr Zr O O Zr O O Y O Zr Zr O Y O", "tags": "10001011111010010011000010101010111011110000100001011100011010100010011012111211221212221212222112122111222112121122222121111112121121222211112211111111111111111111111", "positions_angstrom": [[10.285, 0.136, 9.777], [2.773, 7.508, 5.97], [5.548, 6.995, 6.774], [3.584, 1.217, 7.715], [2.904, 1.448, 10.316], [3.217, 6.475, 8.48], [10.384, 5.062, 10.482], [3.335, 0.882, 13.037], [4.794, 10.247, 9.73], [6.174, 10.148, 10.598], [8.174, 2.417, 9.255], [2.497, 7.604, 7.57], [2.476, 0.719, 11.707], [8.548, 8.969, 5.812], [0.393, 4.509, 6.549], [10.436, 9.175, 11.927], [6.854, 7.806, 7.286], [10.115, 5.268, 8.912], [4.114, 1.161, 9.268], [6.235, 8.719, 11.404], [9.142, 8.653, 8.383], [6.147, 5.694, 6.013], [2.276, 0.732, 5.583], [8.913, 0.657, 7.349], [1.44, 4.686, 10.778], [10.33, 0.14, 5.205], [10.244, 3.288, 15.462], [8.212, 4.478, 7.256], [10.197, 0.229, 11.394], [4.796, 1.503, 5.433], [9.494, 3.777, 10.895], [2.027, 4.667, 6.502], [3.016, 6.649, 10.073], [8.786, 0.667, 11.918], [5.287, 2.221, 9.654], [0.05, 9.358, 8.803], [5.432, 3.821, 9.457], [2.485, 9.607, 11.359], [6.224, 0.65, 11.903], [0.905, 1.128, 11.967], [6.69, 4.342, 6.713], [7.545, 0.778, 5.089], [4.416, 7.71, 5.818], [2.776, 3.269, 6.093], [7.503, 1.423, 12.536], [5.593, 3.934, 7.856], [2.401, 5.958, 5.535], [9.656, 5.201, 7.364], [9.346, 6.672, 6.753], [7.385, 2.899, 11.932], [8.824, 0.057, 5.817], [2.959, 5.232, 10.922], [1.326, 8.517, 11.215], [0.904, 8.289, 9.678], [1.202, 10.078, 5.91], [2.55, 5.073, 7.991], [4.798, 6.534, 8.134], [9.741, 6.265, 11.301], [4.105, 4.391, 10.14], [6.364, 1.635, 5.846], [6.81, 4.446, 10.071], [6.475, 1.238, 7.428], [7.984, 3.413, 10.527], [3.366, 1.736, 6.2], [7.773, 1.135, 8.412], [0.888, 9.844, 7.501], [6.051, 8.348, 12.988], [8.456, 7.984, 7.078], [6.737, 3.186, 5.601], [7.398, 7.574, 13.516], [7.36, 10.487, 9.534], [1.851, 8.677, 5.317], [5.321, 3.577, 19.686], [5.217, 2.349, 23.407], [7.673, 10.424, 16.393], [8.736, 3.589, 19.533], [1.557, 8.71, 19.817], [3.466, 1.201, 23.831], [4.638, 2.053, 18.457], [10.369, 0.472, 16.361], [3.464, 10.266, 22.304], [6.969, 10.265, 22.302], [2.01, 1.772, 18.61], [5.216, 3.602, 21.826], [6.91, 7.187, 16.556], [6.968, 8.892, 23.772], [10.467, 8.891, 23.784], [8.727, 8.854, 21.821], [5.415, 10.072, 18.196], [3.464, 6.453, 23.833], [6.942, 10.005, 20.244], [5.216, 0.877, 22.016], [10.464, 5.011, 22.308], [8.716, 6.13, 22.013], [6.967, 1.2, 23.83], [3.467, 9.704, 19.985], [8.795, 8.819, 19.67], [5.216, 7.6, 23.404], [3.27, 7.084, 17.297], [1.708, 8.854, 21.821], [8.719, 3.604, 21.824], [7.043, 2.374, 19.594], [1.9, 8.706, 14.693], [6.886, 4.868, 20.117], [1.715, 0.881, 22.015], [3.463, 5.013, 22.311], [5.215, 6.127, 22.018], [1.594, 3.535, 19.614], [10.498, 4.866, 20.15], [6.968, 3.642, 23.778], [3.445, 4.325, 20.104], [8.718, 0.88, 22.012], [8.714, 10.521, 18.657], [10.568, 10.121, 20.194], [1.715, 3.602, 21.828], [3.462, 8.893, 23.772], [6.966, 6.452, 23.831], [8.718, 2.347, 23.406], [6.966, 5.014, 22.308], [6.762, 6.11, 18.176], [5.217, 8.852, 21.821], [10.378, 7.535, 20.138], [8.697, 5.257, 18.232], [6.976, 0.908, 18.107], [2.121, 6.999, 19.021], [10.37, 2.385, 19.894], [9.606, 8.087, 17.838], [8.718, 7.6, 23.404], [9.491, 8.459, 14.989], [10.462, 3.639, 23.782], [10.523, 0.929, 18.451], [3.424, 0.269, 17.965], [1.713, 7.6, 23.405], [7.184, 7.59, 19.496], [10.463, 6.448, 23.833], [10.466, 10.262, 22.306], [10.466, 1.196, 23.833], [1.714, 6.128, 22.017], [5.433, 8.753, 19.709], [3.432, 6.137, 15.597], [5.432, 4.513, 17.841], [10.539, 6.312, 18.484], [3.466, 3.642, 23.783], [1.715, 2.347, 23.41], [1.447, 9.803, 18.05], [3.473, 8.947, 16.849], [2.808, 6.728, 13.749], [1.522, 7.309, 12.224], [3.926, 1.001, 16.178], [6.051, 9.527, 14.193], [3.382, 5.338, 12.465], [1.151, 4.527, 17.891], [4.883, 7.112, 18.59], [7.531, 8.692, 15.438], [0.532, 8.873, 16.176], [6.667, 2.283, 16.534], [0.926, 5.801, 14.259], [1.283, 4.507, 15.773], [3.008, 3.536, 15.777], [8.98, 2.354, 17.807], [3.809, 9.966, 14.526], [1.114, 6.874, 16.743], [8.868, 1.84, 15.765], [4.723, 2.888, 16.556], [4.497, 7.888, 13.298], [9.883, 7.14, 13.144], [7.805, 1.533, 14.099]]}, "run_times": ["melt and quench of 2 cells with the learned potential PET-MAD, 64 runs (167 atoms): 2,131 to 6,857 s each on 4 vCPUs (AMD EPYC, Intel Xeon).", "r²SCAN relaxation, 127 runs (167 atoms): 118 to 1,053 s each on 16 vCPUs (AMD EPYC, Intel Xeon).", "HSE06 single point, 4 runs (167 atoms): 379 to 1,100 s each on 16 vCPUs (AMD EPYC)."]}